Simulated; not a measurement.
{"material": "amorphous Si₆₉Zr₁₆Al₁₅ oxide", "nominal_atomic_percent": {"Al": 5.13, "O": 65.81, "Si": 23.59, "Zr": 5.47}, "how_its_cells_were_made": "The learned potential PET-MAD-S 1.6 cooled 6 melts of about 100 atoms (starting temperature 4000 to 4500 K) at 87 to 98 K/ps, with its pressure corrected to DFT's, to 45% of their starting temperature, and then to 300 K in a few ps. VASP, in r²SCAN+rVV10 without spin, then relaxed each glass's atoms and volume at 0 K. Springs kept the hot anions from pairing. So fast a quench leaves more disorder than a real glass has, and the composition may really crystallise or unmix.", "cell": "Number 6 of 6. One cell's values scatter about the glass's.", "atoms_in_the_cell": {"Al": 4, "O": 64, "Si": 23, "Zr": 6}, "structure": {"method": "A learned potential's quench, last relaxed in r²SCAN+rVV10 by our DFT code.", "cubic_cell_side_angstrom": 11.186, "positions_angstrom": {"Al": [[5.54, 5.67, 3.08], [6.14, 10.95, 4.09], [9.15, 3.51, 7.4], [8.24, 1.08, 7.68]], "O": [[6.92, 1.91, 8.47], [1.69, 6.84, 10.15], [10.07, 10.51, 10.1], [5.96, 4.45, 9.0], [5.16, 9.26, 7.68], [5.47, 10.74, 5.65], [7.81, 7.21, 2.16], [0.96, 6.05, 7.84], [6.53, 2.95, 10.89], [3.5, 9.33, 3.36], [9.44, 9.94, 1.52], [6.3, 5.4, 4.57], [2.35, 7.58, 1.31], [10.61, 4.1, 6.76], [3.13, 3.07, 4.2], [7.31, 9.58, 10.01], [0.24, 8.74, 0.26], [2.74, 0.66, 10.02], [1.82, 2.38, 1.31], [0.68, 2.41, 4.75], [8.99, 4.38, 8.94], [4.92, 10.58, 10.61], [7.68, 2.63, 1.89], [7.65, 4.55, 6.77], [4.87, 0.34, 3.1], [0.21, 2.14, 10.44], [4.21, 0.54, 7.75], [1.37, 7.58, 4.13], [0.8, 0.18, 5.96], [3.14, 7.66, 8.16], [3.08, 10.94, 1.32], [6.56, 2.88, 4.91], [10.35, 2.48, 1.64], [0.56, 8.75, 6.35], [9.72, 1.86, 8.26], [6.1, 8.95, 1.06], [3.85, 5.5, 2.75], [4.92, 3.02, 1.82], [5.18, 8.01, 9.98], [7.87, 6.15, 10.9], [7.74, 0.64, 4.14], [1.69, 4.75, 5.76], [2.01, 2.07, 8.07], [10.66, 0.3, 3.76], [2.94, 9.91, 6.41], [5.38, 7.43, 3.03], [2.63, 9.29, 10.52], [0.35, 0.19, 0.93], [10.08, 8.67, 4.3], [7.08, 9.5, 3.43], [3.36, 5.19, 8.65], [5.51, 6.59, 7.87], [10.76, 6.45, 5.65], [0.94, 10.46, 8.29], [8.41, 10.58, 7.46], [8.74, 7.48, 8.37], [1.33, 4.45, 3.15], [9.07, 3.05, 3.9], [2.16, 0.4, 3.68], [4.42, 2.53, 9.32], [5.0, 4.32, 6.59], [9.1, 4.85, 1.82], [8.56, 2.07, 6.23], [6.52, 4.98, 1.65]], "Si": [[7.95, 5.86, 1.27], [0.09, 7.86, 5.07], [10.62, 10.16, 0.41], [6.6, 8.3, 2.43], [1.37, 10.08, 6.78], [4.83, 5.09, 7.98], [3.33, 10.67, 10.96], [0.83, 0.83, 4.48], [2.24, 6.41, 8.7], [1.7, 8.12, 11.14], [3.41, 10.88, 2.9], [6.0, 2.82, 9.39], [6.36, 3.29, 1.26], [9.14, 3.28, 2.29], [4.43, 10.44, 6.81], [0.41, 1.83, 0.81], [3.34, 1.47, 8.73], [5.9, 9.3, 10.7], [1.65, 3.69, 4.54], [8.0, 2.16, 4.72], [0.37, 5.32, 6.51], [4.71, 7.93, 8.43], [6.42, 4.31, 5.72]], "Zr": [[8.87, 9.37, 8.87], [3.01, 7.45, 3.09], [9.24, 10.2, 3.45], [0.34, 1.18, 8.76], [3.02, 3.6, 2.33], [7.81, 5.81, 8.88]]}}, "density": {"method": "The volume that VASP's r²SCAN+rVV10 gave after the learned potential's quench.", "known_error": "It was 4% from the measured density (root mean square) in 45 oxide glasses and dense films.", "g_per_cm3": 2.76}, "thermal_conductivity": {"method": "Calculated by the harmonic theory of Allen and Feldman, in r²SCAN+rVV10 without spin, by our plane-wave PAW DFT code. That relaxed the cell's atoms again at its volume, to 0.003 eV/Å, and found its force constants by perturbation theory, at 500 eV and Γ. They were interpolated to 4×4×4 wavevectors, with the long-ranged forces of the Born charges. A mode's diffusivity sums its couplings to the others by the heat flux, and we gave that sum's delta function a Gaussian's standard deviation of 1.5 meV, which is four spacings of the lower half of the modes. The modes have Bose–Einstein statistics, and the structure is frozen at every temperature. Anharmonicity, the long free paths of sound waves, any electrons' heat and a film's interfaces are left out.", "known_error": "It usually reads low, and it failed its check on films. For about 55 bulk oxide glasses at room temperature, it gave a median 0.8 of the measured value, and 0.65 to 1.1 for eight in ten. About a quarter of those were measured as diffusivities, which we multiplied by our own heat capacities. For 19 oxide and nitride films the median was 0.8 too, but that range was 0.5 to 1.6, and it predicted the changes between one laboratory's films no better than assuming none. In–Zn and In–Ga–Zn oxides read 0.45 to 0.75, and no oxide of Hf or Zr could be checked. Other temperatures are nearly unchecked, and the cold values can be much lower still, as Si₃N₄'s was at 100 K.", "at_300_k_w_per_m_k": 0.791, "along_x_y_and_z_at_300_k_w_per_m_k": [0.733, 0.796, 0.845], "by_temperature_w_per_m_k": {"100 K": 0.424, "150 K": 0.568, "200 K": 0.667, "250 K": 0.738, "300 K": 0.791, "400 K": 0.865, "500 K": 0.912, "600 K": 0.943}}, "dielectric_response": {"method": "Perturbation theory in r²SCAN+rVV10 by our DFT code, on a shifted 2×2×2 mesh, with the ions' part from the harmonic modes at Γ. One soft mode can dominate that part in a cell.", "known_error": "These weren't themselves checked against measurements. In 356 oxide cells both constants were a median 2% above those of a method in VASP, whose static constant erred by about 25% against measured oxides. That one was 1.6 to 1.8 times too high for five of nine films with much La or Zr, and only 0.4 to 0.6 of the four highest measured constants, those of Nb₂O₅, SrTa₂O₆, LaLuO₃ and a bismuth borate.", "electronic_dielectric_constant": 2.51, "static_dielectric_constant": 5.73, "mean_born_charges_e": {"Al": 2.84, "O": -1.76, "Si": 3.31, "Zr": 4.23}}, "run_times": ["r²SCAN+rVV10 relaxation, perturbation theory with a field and Allen–Feldman sums in our DFT code (97 atoms): 415 s on 16 vCPUs (AMD EPYC)."]}